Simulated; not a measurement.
{"formula": "Sb4Se3S3", "space_group": "Pmc2_1", "property": "point defect", "of": {"defect": "N on S's site", "site": ["S", "2b", 0.5, 0.4454, 0.2651]}, "method": {"name": "r²SCAN+rVV10 supercell at one k-point, searched from several starting structures in PBEsol, corrected for its size, and set against HSE06's band edges", "program": "VASP 6.6.1, with our DFT code for the band edges and the permittivity, and pydefect 0.10.1 for the correction", "known_error": "Twenty-four acceptors' levels were 0.26 eV from measured ones on average, and mostly too deep; formation energies were 0.5 eV off for Schottky and Frenkel pairs, nearly all in halides, and a like calculation of neutral oxygen vacancies was 0.8 eV off."}, "notes": ["Charges from +3 to −1 were calculated, in a supercell of 60 atoms whose images lie 11.4 Å apart. There, at one mean-value k-point, away from Γ, VASP relaxed 19 defect structures with PBEsol, and then, with r²SCAN+rVV10, the best at each charge that the defect held. A relaxation stops, often at its first step in the second functional, once it is predicted to gain under 4 meV more in the first or 8 meV in the second, and that gain is counted. One that runs out of steps may have up to 50 meV left. The size correction (after Kumagai and Oba) uses a static permittivity of 12 to 130 by axis. Of three sites it is on the one that is lowest at a charge of −1, by 0.17 and 0.17 eV in PBEsol. Its other charges were started only there, and on another site its levels may differ.", "N₂ is taken as no richer than at 1000 K and 1 bar, and all else is at 0 K.", "The remaining notes are on the crystal's structure and ground state.", "Without spin–orbit coupling, a narrow gap in r²SCAN+rVV10 of a compound of Sb, Te, Hg or Tl can be too wide as well as too narrow."], "caution": "Some of these results are doubtful; see the notes after them.", "values": {"host_band_gap_eV": 1.49, "stable_charges": null, "transition_levels": [{"charges": "+3/+2", "above_valence_band_eV": null, "below_conduction_band_eV": null}, {"charges": "+2/-1", "above_valence_band_eV": null, "below_conduction_band_eV": null}], "formation_energy_with_fermi_level_at_valence_band_top_eV": {"+3": 1.92, "+2": null, "+1": 2.76, "-1": 3.05}, "formation_energy_with_fermi_level_in_mid_gap_eV": 2.3, "growth_for_these_energies": {"favours_the_defect": "most", "chemical_potentials_from_elements_at_0_K_eV": {"N": -1.03, "S": -0.53}, "in_equilibrium_with": ["the phases into which the crystal would decompose, in its place", "N₂ gas at 1000 K and 1 bar", "elemental Sb", "solid Sb₂S₃ from the Materials Project"]}, "unpaired_electrons": {"+3": 2, "+2": 1, "-1": 0}}, "structure": {"cell": {"a": 3.913, "b": 11.407, "c": 11.611}, "sites": [["Sb", "2a", 0, 0.0885, 0], ["Sb", "2a", 0, 0.2937, 0.3222], ["Sb", "2b", 0.5, 0.2098, 0.6225], ["Sb", "2b", 0.5, 0.4212, 0.9395], ["Se", "2a", 0, 0.049, 0.6869], ["Se", "2a", 0, 0.3815, 0.5285], ["Se", "2b", 0.5, 0.1233, 0.4152], ["S", "2a", 0, 0.3099, 0.8472], ["S", "2b", 0.5, 0.1968, 0.0932], ["S", "2b", 0.5, 0.4454, 0.2651]], "relaxed_in": "r²SCAN+rVV10", "starting_structure": "a calculated one from the Materials Project"}, "ground_state": {"method": "r²SCAN+rVV10", "program": "our DFT code", "energy_above_hull_meV_per_atom": 7, "magnetic_order": "none"}, "notes_on_the_results": {"notes": ["Aligned by the mean electrostatic potential, HSE06's valence-band top lies 0.21 eV below r²SCAN+rVV10's, and its conduction-band bottom 0.15 eV above r²SCAN+rVV10's, whose gap is 1.13 eV with the supercell's settings. These values leave out spin–orbit coupling, which narrows the ground state's gap by 0.05 eV. Unless it is said below, a deep level stays put while those edges move, so its depth changes by that edge's shift.", "At a charge of +3 the hole has a wide orbital made of the band's own states, so that hole's energy is counted from the valence-band top, and moves with it from r²SCAN to HSE06.", "At a charge of −1, it has 3 Sb at 2.10 to 2.13 Å, where S had 3 Sb at 2.53 to 2.69 Å, and lies 0.5 Å off the site. At a charge of +3, with two unpaired electrons and 41% of the atoms' spin on one N, it has 1 S at 1.60 Å and 2 Sb at 2.35 to 2.41 Å, where S had 3 Sb at 2.53 to 2.69 Å (of which 1 Sb is now 4.61 Å away), and lies 1.7 Å off the site.", "These energies put the crystal 7 meV per atom above its competing phases of other formulas, which is within the functional's error, so it is taken as level with them, which narrows the chemical potentials' range or fixes them.", "These further numbers aren't settled. By r²SCAN+rVV10's own states, at +3, +2, +1 and −1, (+3/−1) lies 0.28 eV above the valence-band top. A carrier in a wide orbital is counted from its band edge there, and moves with it from r²SCAN to HSE06. The energy of so spread a hole depends on the cell. At its one k-point, the perfect crystal's highest filled level lies 0.09 eV below the valence-band top. With a calculated band mass of 11 free-electron masses, a hydrogen-like model would bind the hole at a charge of 0 by roughly 0.047 eV, though it doesn't hold for so tight an orbit.", "The charge +2 may be stable, since it gives way only to a state with a further hole in a wide orbital, which so small a cell favours. So its energy and levels aren't settled. A charge of 0 may be stable too, since there is only a bound on its energy.", "These numbers aren't settled, and are only for information. The charges that came out stable are +3 and −1. With the Fermi level at the valence-band top, the formation energy came out at 2.21 eV at a charge of +2. Counted from the valence-band top, the runs put the level (+3/−1) at 0.28 eV.", "Its structure at a charge of +2 isn't described here, and may differ by bonds that are broken or made. No charge more positive than +3 was calculated, though it may reach one, so a level may be missing, and the formation energy too high. Each charge's spin was chosen at a k-point that splits degenerate levels, and in PBEsol unless another came close there, so a higher one may be the true one. Only the nearest neighbours are listed, so longer bonds may be left out."]}, "run_times": {"this_property": ["Our DFT code, r²SCAN single point, 2 runs (20 atoms): 11 s (20 k-points) and 1.7 min (90 k-points) on 4 vCPUs.", "Our DFT code, r²SCAN single point with band energies, 3 runs (20 atoms): from 8 s (48 k-points, bands at 4 k-points) to 37 s (20 k-points, bands at 60 k-points) on 16 vCPUs, summing to 73 s.", "Our DFT code, r²SCAN single point with band energies (20 atoms, 20 k-points, bands at 13 k-points): 23 s on 4 vCPUs (AMD EPYC 9R45).", "Our DFT code, HSE06 single point with band energies (20 atoms, 32 k-points, bands at 2 k-points): 2.9 min on 32 vCPUs (AMD EPYC).", "Our DFT code, r²SCAN DFPT Γ-point phonons, permittivity and Born charges with their ground state (20 atoms, 40 k-points, 160-point k-mesh for the density and further k-points of its own for the field's response): 13 s on one H100 GPU.", "Our DFT code, r²SCAN DFPT Γ-point phonons with their ground state (20 atoms, 162 k-points): 4.8 min on 16 vCPUs (AMD EPYC).", "pydefect, finite-size charge corrections, 24 runs: 2 to 4 s each on 4 vCPUs, summing to 62 s.", "Its runs, timed or not, include those on the perfect crystal, and any on an element, but not those behind its hull of competing phases."]}}